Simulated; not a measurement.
{"formula": "Ba3LaBi2O9", "space_group": "P-3m1", "property": "electric field gradients and quadrupole couplings", "method": {"name": "r²SCAN", "program": "dft", "known_error": "In our tests on 74 crystals, 83 quadrupole couplings of various elements lay typically 10% from the measured ones, and within 25% four times in five, though small ones can be far off."}, "notes": ["The gradients are for atoms at rest. Vzz is the tensor's principal value of largest size. A coupling is the size of eQVzz/h, for the isotope's tabulated quadrupole moment Q (Stone, IAEA, INDC(NDS)-0833, 2021, and for Bi arXiv:2503.19488). A site's number counts its element's sites in the structure's order. The gradients are calculated with harder PAW data than usual, which can change the gradients at elements other than Bi by about a tenth.", "Spin–orbit coupling is left out, which can move the gradients at and beside Bi. In our tests it moved some heavy elements' by next to nothing, and Bi's in Bi₂Se₃ by over half."], "caution": "Some of these results are doubtful; see the notes after them.", "values": {"sites": {"Ba1": {"Vzz_1e21_V_per_m2": 0.36, "asymmetry": 0.0, "isotope": "137Ba", "quadrupole_coupling_size_MHz": 2.04, "highest_NQR_line_MHz": 1.02}, "Ba2": {"Vzz_1e21_V_per_m2": 0.3, "asymmetry": 0.0, "isotope": "137Ba", "quadrupole_coupling_size_MHz": 1.71, "highest_NQR_line_MHz": 0.857}, "La": {"Vzz_1e21_V_per_m2": -7.11, "asymmetry": 0.0, "isotope": "139La", "quadrupole_coupling_size_MHz": 35.4, "highest_NQR_line_MHz": 7.59}, "Bi": {"Vzz_1e21_V_per_m2": -4.7, "asymmetry": 0.0, "Vzz_axis": "along c", "isotope": "209Bi", "quadrupole_coupling_size_MHz": 48.0, "highest_NQR_line_MHz": 8.0}, "O1": {"Vzz_1e21_V_per_m2": 12.7, "asymmetry": 0.02, "isotope": "17O", "quadrupole_coupling_size_MHz": 7.84, "highest_NQR_line_MHz": 2.35}, "O2": {"Vzz_1e21_V_per_m2": 6.09, "asymmetry": 0.03, "isotope": "17O", "quadrupole_coupling_size_MHz": 3.77, "highest_NQR_line_MHz": 1.13}}}, "structure": {"cell": {"a": 6.229, "c": 7.658}, "sites": [["Ba", "1a", 0, 0, 0], ["Ba", "2d", "1/3", "2/3", 0.3215], ["La", "1b", 0, 0, 0.5], ["Bi", "2d", "1/3", "2/3", 0.8353], ["O", "3e", 0.5, 0, 0], ["O", "6i", 0.1738, 0.8262, 0.6797]], "relaxed_in": "r²SCAN", "starting_structure": "a calculated one from the Alexandria database"}, "ground_state": {"method": "r²SCAN", "program": "dft", "energy_above_hull_meV_per_atom": 49, "magnetic_order": "none"}, "notes_on_the_results": {"notes": ["By Löwdin's projections, Bi's p orbital along the axis of Vzz holds 0.58 electrons, and the two across it 0.57 each on average. These counts move charge from anions to cations, so they compare only between sites with like neighbours, and to about 0.03 electron. In our tests an imbalance of under 0.2 electron followed the gradient poorly.", "At Ba1, Ba2, La, O1 and O2, a coarser mesh of k-points may change the gradient by up to a quarter, or by 0.04 × 10²¹ V/m² where it is small.", "The remaining notes are on the crystal's structure and ground state.", "The ground state's Fermi level lies about 1.4 eV above a gap of about 0.5 eV, with 1 electron between them for every 15 atoms.", "By the formula's charges, its Bi has a partly filled s shell, so in the real crystal those ions may split into two valences and open a gap. In our tests BaBiO₃, SrBiO₃ and BiO₂ were metals with one Bi site, but had gaps in lower forms with two."]}, "run_times": {"this_property": ["r²SCAN single point with electric field gradients, 2 runs (15 atoms, 800 eV cutoff): 23 s (448 k-points) and 32 s (900 k-points) on 16 vCPUs (AMD EPYC).", "r²SCAN single point (15 atoms, 448 k-points): 11 s on 16 vCPUs (AMD EPYC).", "Together these used 18 vCPU-minutes."]}}